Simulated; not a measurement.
{"series": "Ions by the loss of Br from AlBr₃₋ₙIₙ, in the gas", "what_changes": "the number of Br ligands that I replaces, n", "about": "These values are gathered from the members' own records, and the series may have further members that aren't given here. A pair of members is compared in the methods that have both. The methods disagree on it if two put it in opposite orders, each by more than any stated margin, and it's otherwise too close to tell if one is within that margin. Signs are counted likewise. A percentage is null where the mean size is within the margin. Agreement between methods doesn't show that they're right.", "quantities": [{"quantity": "the threshold at 0 K of dissociative attachment, with the electron on what is lost, in eV", "methods_and_checks": ["A threshold is the least energy that an electron has to bring for the parts at rest, with no barrier or resonance calculated, and a negative one means that the step gives out energy. Single points in PySCF, in a triple-zeta basis with diffuse functions (quadruple zeta for CCSD(T)), on ωB97X-D3(BJ) structures, with a shared spin–orbit shift and, unless the value is vertical, zero-point energy. A member may never have been made. Each ion has the lowest form that any start reached. Other isomers weren't searched for, and may lie lower. Thresholds of attachment aren't checked against measurements."], "members": [{"member": "e⁻ + AlBr3 → AlBr2 + Br⁻", "ωB97M-V": 0.93, "PBE0-D3(BJ)": 0.82, "r²SCAN-D4": 0.8, "B2GP-PLYP-D3(BJ)": 0.91, "CCSD(T)": 0.93}, {"member": "e⁻ + AlBr2I → AlBrI + Br⁻", "ωB97M-V": 0.9, "PBE0-D3(BJ)": 0.79, "r²SCAN-D4": 0.76, "B2GP-PLYP-D3(BJ)": 0.87, "CCSD(T)": 0.9}, {"member": "e⁻ + AlBrI2 → AlI2 + Br⁻", "ωB97M-V": 0.87, "PBE0-D3(BJ)": 0.76, "r²SCAN-D4": 0.73, "B2GP-PLYP-D3(BJ)": 0.83, "CCSD(T)": 0.86}], "agreement": {"margin": 0.05, "all methods": {"on_each_member's_sign": {"agree": 3, "disagree": 0}, "on_each_pair's_order": {"agree": 1, "disagree": 0, "too_close_to_tell": 2}}, "PBE0-D3(BJ) against ωB97M-V": {"on_each_member's_sign": {"agree": 3, "disagree": 0}, "on_each_pair's_order": {"agree": 1, "disagree": 0, "too_close_to_tell": 2}, "mean_difference": -0.11, "mean_absolute_difference_as_percent_of_the_mean_size": 12.2, "mean_absolute_difference_in_changes_between_members_as_percent_of_their_mean_size": null}, "r²SCAN-D4 against ωB97M-V": {"on_each_member's_sign": {"agree": 3, "disagree": 0}, "on_each_pair's_order": {"agree": 1, "disagree": 0, "too_close_to_tell": 2}, "mean_difference": -0.137, "mean_absolute_difference_as_percent_of_the_mean_size": 15.2, "mean_absolute_difference_in_changes_between_members_as_percent_of_their_mean_size": null}, "B2GP-PLYP-D3(BJ) against ωB97M-V": {"on_each_member's_sign": {"agree": 3, "disagree": 0}, "on_each_pair's_order": {"agree": 1, "disagree": 0, "too_close_to_tell": 2}, "mean_difference": -0.03, "mean_absolute_difference_as_percent_of_the_mean_size": 3.3, "mean_absolute_difference_in_changes_between_members_as_percent_of_their_mean_size": null}, "CCSD(T) against ωB97M-V": {"on_each_member's_sign": {"agree": 3, "disagree": 0}, "on_each_pair's_order": {"agree": 1, "disagree": 0, "too_close_to_tell": 2}, "mean_difference": -0.00333, "mean_absolute_difference_as_percent_of_the_mean_size": 0.4, "mean_absolute_difference_in_changes_between_members_as_percent_of_their_mean_size": null}}}, {"quantity": "the threshold at 0 K of dissociative ionisation, in eV", "methods_and_checks": ["A threshold is the least energy that an electron has to bring for the parts at rest, with no barrier or resonance calculated, and a negative one means that the step gives out energy. Single points in PySCF, in a triple-zeta basis with diffuse functions (quadruple zeta for CCSD(T)), on ωB97X-D3(BJ) structures, with a shared spin–orbit shift and, unless the value is vertical, zero-point energy. A member may never have been made. Each ion has the lowest form that any start reached. Other isomers weren't searched for, and may lie lower. The check that follows covers only the members that are marked as within it. On 16 measured thresholds of dissociative ionisation (of halomethanes, three hydrides and three carbonyls), ωB97M-V is off by a mean of 0.25 eV (2.1%), which passes the limit of 3% that was set beforehand, as do its trends."], "members": [{"member": "e⁻ + AlBr3 → AlBr2⁺ + Br + 2 e⁻", "ωB97M-V": 11.65, "PBE0-D3(BJ)": 11.74, "r²SCAN-D4": 11.81, "B2GP-PLYP-D3(BJ)": 11.67, "CCSD(T)": 11.74}, {"member": "e⁻ + AlBr2I → AlBrI⁺ + Br + 2 e⁻", "ωB97M-V": 11.44, "PBE0-D3(BJ)": 11.5, "r²SCAN-D4": 11.57, "B2GP-PLYP-D3(BJ)": 11.41, "CCSD(T)": 11.49}, {"member": "e⁻ + AlBrI2 → AlI2⁺ + Br + 2 e⁻", "ωB97M-V": 11.24, "PBE0-D3(BJ)": 11.3, "r²SCAN-D4": 11.35, "B2GP-PLYP-D3(BJ)": 11.19, "CCSD(T)": 11.27}], "agreement": {"margin": 0.05, "all methods": {"on_each_member's_sign": {"agree": 3, "disagree": 0}, "on_each_pair's_order": {"agree": 3, "disagree": 0}}, "PBE0-D3(BJ) against ωB97M-V": {"on_each_member's_sign": {"agree": 3, "disagree": 0}, "on_each_pair's_order": {"agree": 3, "disagree": 0}, "mean_difference": 0.07, "mean_absolute_difference_as_percent_of_the_mean_size": 0.6, "mean_absolute_difference_in_changes_between_members_as_percent_of_their_mean_size": 7.3}, "r²SCAN-D4 against ωB97M-V": {"on_each_member's_sign": {"agree": 3, "disagree": 0}, "on_each_pair's_order": {"agree": 3, "disagree": 0}, "mean_difference": 0.133, "mean_absolute_difference_as_percent_of_the_mean_size": 1.2, "mean_absolute_difference_in_changes_between_members_as_percent_of_their_mean_size": 12.2}, "B2GP-PLYP-D3(BJ) against ωB97M-V": {"on_each_member's_sign": {"agree": 3, "disagree": 0}, "on_each_pair's_order": {"agree": 3, "disagree": 0}, "mean_difference": -0.02, "mean_absolute_difference_as_percent_of_the_mean_size": 0.3, "mean_absolute_difference_in_changes_between_members_as_percent_of_their_mean_size": 17.1}, "CCSD(T) against ωB97M-V": {"on_each_member's_sign": {"agree": 3, "disagree": 0}, "on_each_pair's_order": {"agree": 3, "disagree": 0}, "mean_difference": 0.0567, "mean_absolute_difference_as_percent_of_the_mean_size": 0.5, "mean_absolute_difference_in_changes_between_members_as_percent_of_their_mean_size": 14.6}}}, {"quantity": "the threshold at 0 K of dissociative attachment, with the electron on what remains, in eV", "methods_and_checks": ["A threshold is the least energy that an electron has to bring for the parts at rest, with no barrier or resonance calculated, and a negative one means that the step gives out energy. Single points in PySCF, in a triple-zeta basis with diffuse functions (quadruple zeta for CCSD(T)), on ωB97X-D3(BJ) structures, with a shared spin–orbit shift and, unless the value is vertical, zero-point energy. A member may never have been made. Each ion has the lowest form that any start reached. Other isomers weren't searched for, and may lie lower. Thresholds of attachment aren't checked against measurements."], "members": [{"member": "e⁻ + AlBr3 → AlBr2⁻ + Br", "ωB97M-V": 1.59, "PBE0-D3(BJ)": 1.71, "r²SCAN-D4": 1.89, "B2GP-PLYP-D3(BJ)": 1.74, "CCSD(T)": 1.69}, {"member": "e⁻ + AlBr2I → AlBrI⁻ + Br", "ωB97M-V": 1.45, "PBE0-D3(BJ)": 1.59, "r²SCAN-D4": 1.76, "B2GP-PLYP-D3(BJ)": 1.62, "CCSD(T)": 1.57}, {"member": "e⁻ + AlBrI2 → AlI2⁻ + Br", "ωB97M-V": 1.34, "PBE0-D3(BJ)": 1.48, "r²SCAN-D4": 1.65, "B2GP-PLYP-D3(BJ)": 1.52, "CCSD(T)": 1.46}], "agreement": {"margin": 0.05, "all methods": {"on_each_member's_sign": {"agree": 3, "disagree": 0}, "on_each_pair's_order": {"agree": 3, "disagree": 0}}, "PBE0-D3(BJ) against ωB97M-V": {"on_each_member's_sign": {"agree": 3, "disagree": 0}, "on_each_pair's_order": {"agree": 3, "disagree": 0}, "mean_difference": 0.133, "mean_absolute_difference_as_percent_of_the_mean_size": 9.1, "mean_absolute_difference_in_changes_between_members_as_percent_of_their_mean_size": 8.0}, "r²SCAN-D4 against ωB97M-V": {"on_each_member's_sign": {"agree": 3, "disagree": 0}, "on_each_pair's_order": {"agree": 3, "disagree": 0}, "mean_difference": 0.307, "mean_absolute_difference_as_percent_of_the_mean_size": 21.0, "mean_absolute_difference_in_changes_between_members_as_percent_of_their_mean_size": 4.0}, "B2GP-PLYP-D3(BJ) against ωB97M-V": {"on_each_member's_sign": {"agree": 3, "disagree": 0}, "on_each_pair's_order": {"agree": 3, "disagree": 0}, "mean_difference": 0.167, "mean_absolute_difference_as_percent_of_the_mean_size": 11.4, "mean_absolute_difference_in_changes_between_members_as_percent_of_their_mean_size": 12.0}, "CCSD(T) against ωB97M-V": {"on_each_member's_sign": {"agree": 3, "disagree": 0}, "on_each_pair's_order": {"agree": 3, "disagree": 0}, "mean_difference": 0.113, "mean_absolute_difference_as_percent_of_the_mean_size": 7.8, "mean_absolute_difference_in_changes_between_members_as_percent_of_their_mean_size": 8.0}}}]}